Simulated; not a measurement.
{"formula": "Y2V2O7", "space_group": "Fd-3m", "property": "lattice thermal conductivity", "of": {"temperature_K": 300}, "method": {"name": "harmonic phonons by finite displacements in r²SCAN+U", "program": "Our DFT code for the forces and phonopy 4.13 for the interpolation, with our own scripts for the force constants and sums", "known_error": "In our tests of r²SCAN, 11 of 136 crystals with a measured structure had an imaginary mode, and in 7 crystals whose lowest mode was at 20i to 73i cm⁻¹, VASP's lay within 9 cm⁻¹ of it."}, "notes": ["The remaining notes are on the crystal's structure and ground state.", "r²SCAN+U can choose the wrong magnetic order, or give one to a crystal that really has none.", "A U can give moments to a compound with one d electron that really has none, as it does the metal SrVO₃, and VO₂, whose ions really pair."], "caution": "Some of these results are doubtful; see the notes after them.", "values": {"conductivity_W_per_m_K": null}, "structure": {"origin_choice": 2, "cell": {"a": 10.002}, "sites": [["Y", "16c", 0, 0, 0], ["V", "16d", 0.5, 0.5, 0.5], ["O", "8a", 0.125, 0.125, 0.125], ["O", "48f", 0.4201, 0.125, 0.125]], "relaxed_in": "r²SCAN+U (U = 1 eV on V)", "starting_structure": "a calculated one from the Materials Project"}, "ground_state": {"method": "r²SCAN+U", "program": "our DFT code", "energy_above_hull_meV_per_atom": 40, "magnetic_order": "ferromagnetic"}, "notes_on_the_results": {"notes": ["No conductivity was calculated, since the Boltzmann equation needs every phonon to be real.", "There are imaginary modes at 1 of the 3 wavevectors that were calculated. The lowest calculated mode is 191i cm⁻¹ at X. It has 81% of its kinetic energy on O and 15% on V. O moves furthest. So the crystal would distort at 0 K, unless zero-point motion prevents it. Heat can make such a structure stable, which harmonic phonons can't show.", "The remaining notes are on the crystal's structure and ground state.", "Learned potentials relaxed some other structures of this formula and put them higher, and DFT didn't calculate them, so one may still be lower."]}, "run_times": {"this_property": ["Our DFT code, r²SCAN+U single point (22 atoms, 6×6×6 k-mesh, spin-polarised): 34 s on 4 vCPUs (AMD EPYC).", "Our DFT code, r²SCAN+U single point, 19 runs (spin-polarised): from 2.5 min (22 atoms, 6×6×6 k-mesh) to 8.8 min (44 atoms, 108 k-points) on 16 vCPUs (AMD EPYC), summing to 1.9 h.", "Our DFT code, PBEsol+U single point, 5 runs (22 atoms, spin-polarised): from 3 s (3×3×3 k-mesh, light settings) to 11 s (6×6×6 k-mesh) on 4 vCPUs (AMD EPYC), summing to 31 s.", "Our DFT code, PBEsol+U single point (22 atoms, 4×4×4 k-mesh, spin-polarised): 22 s on 16 vCPUs (AMD EPYC).", "Our DFT code, PBEsol+U search for the lowest filling of the orbitals, 2 runs (22 atoms, 2×2×2 k-mesh, spin-polarised, light settings): 2 to 12 s each on 4 vCPUs (AMD EPYC).", "Our DFT code, PBEsol+U relaxation (22 atoms, 4×4×4 k-mesh, spin-polarised, 5 steps): 24 s on 4 vCPUs (AMD EPYC).", "Our DFT code, PBEsol+U single point with band energies (22 atoms, 6×6×6 k-mesh, bands at 30 k-points, spin-polarised): 16 s on 16 vCPUs (Intel Xeon).", "Our DFT code, PBEsol+U single point with band energies (22 atoms, 6×6×6 k-mesh, bands at 12 k-points, spin-polarised): 14 s on 4 vCPUs (AMD EPYC).", "Our DFT code, PBEsol+U DFPT permittivity and Born charges with their ground state (22 atoms, 5×5×5 k-mesh, 6×6×6 k-mesh for the field's response in a reduced basis, spin-polarised): 2.1 min on 16 vCPUs (AMD EPYC).", "phonopy, phonon spectrum and thermal properties from given force constants (22 atoms): 6 s on 4 vCPUs (AMD EPYC).", "phonopy, phonon density of states from given force constants (22 atoms): 4 s on 4 vCPUs (AMD EPYC).", "Together these used 32 vCPU-hours."]}}